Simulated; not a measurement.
{"formula": "PtHg", "space_group": "P4/mmm", "property": "optical response and colour of a metal", "method": {"name": "r²SCAN", "program": "dft", "known_error": "In our tests on 21 metals, its reflectance near 633 nm missed the measured one by 4 percentage points in the median, but by 19 to 28 in copper, TiN and AuAl₂, and in an earlier test by 38 in VN."}, "notes": ["The spectrum is that of independent particles, without local fields or spin–orbit coupling. The free electrons' damping isn't calculated, but taken as 0.1 eV. The transitions between bands are smeared by 0.1 eV, and their lifetimes, which would smooth peaks and dips, are left out.", "A reflectance is a flat surface's at normal incidence, and the colour is that of its mirror reflection in daylight. They and ε are means over polarisations. The film is free-standing and has that mean ε, and the sunlight is AM1.5G. The sphere is far smaller than the wavelength, and a value for a range is a mean over photon energy.", "The lowest plasmon is taken as the first energy at which ε₁ rises through zero with an ε₂ under 2, or under 5 if that zero is sharp. The strongest peak of energy loss can lie far higher. Over 8 eV ε₁ often grazes zero, so the plasmon can be many eV wide, and another zero could have counted. Its energy hasn't been tested against measurement."], "structure": {"cell": {"a": 3.002, "c": 3.906}, "sites": [["Pt", "1a", 0, 0, 0], ["Hg", "1d", 0.5, 0.5, 0.5]], "relaxed_in": "r²SCAN", "starting_structure": "a measured one from the Crystallography Open Database"}, "values": {"unscreened_plasma_energy_of_free_electrons_eV": 6.98, "least_unscreened_plasma_energy_over_polarisations_eV": 6.19, "polarisation_of_plasmon_and_onset": "along c", "lowest_plasmon_eV": 19.88, "interband_onset_eV": null, "reflectance_percent": {"450 nm": 48, "550 nm": 50, "633 nm": 56, "650 nm": 56}, "permittivity_at_633_nm": {"ε1": -3.0, "ε2": 15}, "interband_ε2": {"0.5 eV": 14, "0.75 eV": 9.8, "1 eV": 8.9, "1.25 eV": 13, "1.5 eV": 15, "2 eV": 14, "3 eV": 11, "5 eV": 9.5}, "plasmonic_quality_−ε1/ε2_at_633_nm": 0.2, "colour_CIELAB": {"L*": 77, "a*": 3, "b*": 3, "C*": 5}, "sunlight_absorbed_by_an_opaque_piece_percent": 38, "daylight_through_a_10_nm_film_percent": 31, "width_of_hyperbolic_range_eV": 0.0, "absorption_of_a_small_sphere_in_water_um2_per_um3": {"400 to 700 nm": 20, "700 to 1350 nm": 6.3}, "mean_interband_ε2_from_800_to_2500_nm": 12}, "ground_state": {"method": "r²SCAN", "program": "dft", "energy_above_hull_meV_per_atom": 84, "magnetic_order": "none"}, "notes_on_the_results": {"notes": ["The free electrons' plasma energy is 6.98 eV (6.2 across c and 8.3 along c). The plasmon is given for light polarised along c, where the crystal conducts best. That polarisation's ε₁ first rises through zero at 3.88 eV, but with an ε₂ of 6.9 that is too damped to count as a plasmon. The lowest zero that is sharp, or has little loss, is the plasmon at 19.88 eV.", "Up to 8 eV, the mean ε₂ of the transitions between bands has a local peak of 15 at 1.6 eV. For light polarised along c, the ε₂ of the transitions between bands is already over 1 at 0.3 eV, the lowest energy that is looked at, so no onset is given. A clear window, in which it stays under 1 just above the plasmon, is looked for only where the plasmon lies under 5 eV.", "At 633 nm, by axis, ε is −0.49 + 17i across c and −8.1 + 10i along c. Depending on the polarisation, it reflects 52% across c and 63% along c, a contrast of 12 points by the unrounded values.", "The absorption of a small sphere of it in water has no strong, clear peak between 0.5 and 5 eV, but rises to 47 μm² per μm³ by 5 eV. The sphere's plasmon needs ε₁ near −3.5 and a small ε₂.", "From 2.62 eV to 3.87 eV, ε₁ is negative for one polarisation and positive for another, and that is the widest of several such stretches. But to count as hyperbolic it has to be larger in size than ε₂ in both, and no such range is 0.05 eV wide. Within that stretch it comes nearest at 3.55 eV, where ε is 1.5 + 9.8i across c and −1.1 + 7.3i along c."]}, "run_times": {"this_property": ["r²SCAN single point with independent-particle optics (2 atoms, 1,568 k-points, 17 empty bands): 2.8 min on 4 vCPUs (AMD EPYC)."]}}